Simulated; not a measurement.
{"formula": "V2Co3Ga", "space_group": "Cmmm", "property": "relaxed structure and formation energy", "method": {"name": "r²SCAN", "program": "dft", "known_error": "On magnetic metals in our tests, it missed measured formation enthalpies by 0.08 eV per atom and volumes by 2% on average. Its competing phases and elements may have used any of our builds. Put on one zero, their energies agreed within 0.13 meV per atom in nine of ten, but about one magnetic run in fifty ended in another state."}, "notes": ["A learned potential took the relaxation's first steps, and DFT finished it. No distortion of lower symmetry was looked for, except any that an order of spins or orbitals brings, so the crystal may be unstable against one.", "The hull is built from a list of measured and predicted phases of these elements, in the same method. Most of those were relaxed by a learned potential and then loosely by DFT, which in a few left the potential's cell as it was.", "In our tests the cohesive energies of 22 transition metals missed by 0.4 eV per atom on average, and a compound carries its elements' errors in proportion.", "The states at the Fermi level are averaged over about 0.1 eV.", "A label such as Co1 counts that element's sites, in the structure's order.", "The formation energy is relative to bcc V, ferromagnetic fcc Co (lower in r²SCAN than its usual form) and α-Ga.", "Our list of phases has no other structure of this formula, so none was compared.", "r²SCAN puts the magnetic metals Cr, Fe and Co too low in energy beside many of their compounds, so one that has been made can seem unstable, most of all where that element is among its competing phases. In our tests, the formation energies of CoSb, Co₂P, Zr₂Co, HfCo₂, FeGe, FeSi and Cr₃Si lay about 0.1 to 0.2 eV per atom above measured ones, but those of Pt's alloys with Cr or Fe (CrPt₃, FePt, FePt₃ and Fe₃Pt) lay about as far below.", "r²SCAN can give a metal moments that are too large, or that the real one lacks, and can choose the wrong order."], "caution": "Some of these results are doubtful; see the notes after them.", "structure": {"cell": {"a": 4.111, "b": 12.053, "c": 2.904}, "sites": [["V", "4i", 0, 0.3357, 0], ["Co", "2c", 0.5, 0, 0.5], ["Co", "4j", 0, 0.1748, 0.5], ["Ga", "2a", 0, 0, 0]], "relaxed_in": "r²SCAN", "before_relaxation": {"source": "a calculated one from the Alexandria database", "space_group": "Cmmm", "cell": {"a": 4.094, "b": 12.224, "c": 2.895}, "sites": [["V", "4i", 0, 0.3339, 0], ["Co", "2c", 0.5, 0, 0.5], ["Co", "4j", 0, 0.1709, 0.5], ["Ga", "2a", 0, 0, 0]]}}, "values": {"formation_energy_eV_per_atom": -0.198, "energy_above_hull_meV_per_atom": 66, "cohesive_energy_eV_per_atom": 4.59, "band_gap_eV": 0.0, "states_at_fermi_level_per_eV_per_atom": 0.33, "unenhanced_sommerfeld_coefficient_mJ_per_K2_per_mol_of_atoms": 0.78, "density_g_per_cm3": 8.04, "volume_Å3_per_atom": 11.99, "magnetic_order": "antiferromagnetic", "kind_of_order_is_decided_in_this_method": false, "net_moment_μB_per_formula_unit": 0.0, "dimensions_of_bonding": 3, "is_polar": false, "nearest_neighbours_Å": {"V–Co": 2.42, "Co–Ga": 2.52}, "neighbours": {"V": "8 Co (2 at 2.42, 2 at 2.46 and 4 at 2.52 Å), 2 Ga at 2.85 Å and 4 V (2 at 2.90 and 2 at 2.91 Å)", "Co1": "4 V at 2.46 Å, 4 Ga at 2.52 Å and 6 Co (2 at 2.90 and 4 at 2.94 Å)", "Co2": "6 V (2 at 2.42 and 4 at 2.52 Å), 2 Ga at 2.56 Å and 6 Co (2 at 2.74, 2 at 2.90 and 2 at 2.94 Å)", "Ga": "8 Co (4 at 2.52 and 4 at 2.56 Å), 4 V at 2.85 Å and 2 Ga at 2.90 Å"}, "lowest_mixture_of_other_formulas": [{"formula": "Co2VGa", "space_group": "Fm-3m", "share_of_atoms": 0.667, "formation_energy_eV_per_atom": -0.318, "structure_is_from": "the Materials Project"}, {"formula": "VCo", "space_group": "Pm-3m", "share_of_atoms": 0.333, "formation_energy_eV_per_atom": -0.155, "structure_is_from": "the Materials Project"}], "energy_above_that_mixture_meV_per_atom": 66}, "notes_on_the_results": {"notes": ["The magnetic order is undecided, since the lowest states are too close to rank with confidence."]}, "run_times": {"relaxation_and_ground_state": ["The learned potential PET-OMat, first guess at the structure, which DFT may not use (6 atoms): 10 s on 4 vCPUs (AMD EPYC).", "r²SCAN single point, 9 runs (6 atoms): from 10 s (120 k-points, spin-polarised) to 39 s (1,188 k-points, spin-polarised) on 4 vCPUs, summing to 3.2 min.", "r²SCAN single point, 14 runs (spin-polarised): from 10 s (12 atoms, 320 k-points, light settings) to 24 s (12 atoms, 378 k-points, light settings) on 16 vCPUs, summing to 3.4 min.", "r²SCAN relaxation, 4 runs (spin-polarised): from 17 s (6 atoms, 486 k-points, 6 steps) to 24 s (12 atoms, 270 k-points, 6 steps) on 16 vCPUs, summing to 83 s.", "r²SCAN single point with band energies (12 atoms, 594 k-points, bands at 276 k-points, spin-polarised): 33 s on 16 vCPUs (Intel Xeon).", "Together these used 1.7 vCPU-hours."]}}